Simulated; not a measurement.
{"formula": "BiInO2", "space_group": "P6_3/mmc", "property": "Bader charges", "method": {"name": "r²SCAN, with Bader's analysis of the density", "program": "our DFT code", "known_error": "In our tests on over 100 crystals, our DFT code's and VASP's mean charges of an element differed by 0.01 e in the median, and by about 0.3 e at most, in perchlorates, where our DFT code's match a calculation with all the electrons."}, "notes": ["A Bader charge is not an oxidation state: in a salt it's usually smaller, and in an alloy it also counts how the atoms share the space.", "Our own script averages the atoms' charges, and gives any maximum of the density on a bond between two like atoms of a non-metal or metalloid to those atoms.", "Electrons between the atoms, as in an electride, count as an atom's unless the density has a maximum there.", "The values leave out spin–orbit coupling."], "values": {"mean_charges_e": {"Bi": 0.66, "In": 1.91, "O": -1.29}, "mean_basin_volumes_Å3": {"Bi": 26.7, "In": 12.3, "O": 14.0}}, "structure": {"cell": {"a": 3.347, "c": 13.818}, "sites": [["Bi", "2c", "1/3", "2/3", 0.25], ["In", "2a", 0, 0, 0], ["O", "4f", "1/3", "2/3", 0.0779]], "relaxed_in": "r²SCAN", "starting_structure": "a calculated one from the Alexandria database"}, "ground_state": {"method": "r²SCAN", "program": "our DFT code", "energy_above_hull_meV_per_atom": 67, "magnetic_order": "none"}, "notes_on_the_results": {"notes": ["The remaining notes are on the crystal's structure and ground state.", "Spin–orbit coupling takes the ground state's density of states at the Fermi level from 0.13 to 0.16 per eV per atom."]}, "run_times": {"this_property": ["Our DFT code, r²SCAN single point with Bader charges (8 atoms, 900 k-points): 9 s on 4 vCPUs (AMD EPYC)."]}}